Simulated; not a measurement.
{"formula": "La2Pt3InSi4", "space_group": "P-4m2", "property": "relaxed structure and formation energy", "method": {"name": "r²SCAN", "program": "dft", "known_error": "On alloys and other crystals with few anions or none in our tests, it missed measured formation enthalpies by 0.05 eV per atom and volumes by 1.5% on average. Its competing phases and elements may have used any of our builds. Put on one zero, their energies agreed within 0.13 meV per atom in nine of ten, but about one magnetic run in fifty ended in another state."}, "notes": ["A learned potential took the relaxation's first steps, and DFT finished it. No distortion of lower symmetry was looked for, except any that an order of spins or orbitals brings, so the crystal may be unstable against one.", "The values with spin–orbit coupling rest on a further run, with no atom moved. All the others leave it out.", "The hull is built from a list of measured and predicted phases of these elements, in the same method. Most of those were relaxed by a learned potential and then loosely by DFT, which in a few left the potential's cell as it was.", "In our tests the cohesive energies of 22 transition metals missed by 0.4 eV per atom on average, and a compound carries its elements' errors in proportion.", "The states at the Fermi level are averaged over about 0.1 eV.", "A label such as Pt1 counts that element's sites, in the structure's order.", "The formation energy is relative to double hcp La, fcc Pt, tetragonal In and diamond Si.", "Our list of phases has no other structure of this formula, so none was compared."], "structure": {"cell": {"a": 4.309, "c": 10.268}, "sites": [["La", "2g", 0, 0.5, 0.2614], ["Pt", "1a", 0, 0, 0], ["Pt", "2g", 0, 0.5, 0.6133], ["In", "1b", 0.5, 0.5, 0], ["Si", "1c", 0.5, 0.5, 0.5], ["Si", "1d", 0, 0, 0.5], ["Si", "2g", 0, 0.5, 0.8492]], "relaxed_in": "r²SCAN", "before_relaxation": {"source": "a calculated one from the Alexandria database", "space_group": "P-4m2", "cell": {"a": 4.318, "c": 10.319}, "sites": [["La", "2g", 0, 0.5, 0.2614], ["Pt", "1a", 0, 0, 0], ["Pt", "2g", 0, 0.5, 0.6142], ["In", "1b", 0.5, 0.5, 0], ["Si", "1c", 0.5, 0.5, 0.5], ["Si", "1d", 0, 0, 0.5], ["Si", "2g", 0, 0.5, 0.8494]]}}, "values": {"formation_energy_eV_per_atom": -1.029, "energy_above_hull_meV_per_atom": 20, "cohesive_energy_eV_per_atom": 5.63, "band_gap_eV": 0.0, "states_at_fermi_level_per_eV_per_atom": 0.31, "unenhanced_sommerfeld_coefficient_mJ_per_K2_per_mol_of_atoms": 0.72, "density_g_per_cm3": 9.5, "volume_Å3_per_atom": 19.07, "magnetic_order": "none", "formation_energy_with_spin_orbit_eV_per_atom": -1.022, "band_gap_with_spin_orbit_eV": 0.0, "states_at_fermi_level_with_spin_orbit_per_eV_per_atom": 0.3, "dimensions_of_bonding": 3, "is_polar": false, "nearest_neighbours_Å": {"Pt–Si": 2.42, "In–Si": 2.65, "La–Si": 3.25}, "neighbours": {"La": "8 Si (4 at 3.25 and 4 at 3.26 Å), 6 Pt (4 at 3.31 and 2 at 3.44 Å) and 2 In at 3.44 Å", "Pt1": "4 Si at 2.65 Å, 4 In at 3.05 Å and 4 La at 3.44 Å", "Pt2": "5 Si (1 at 2.42 and 4 at 2.45 Å) and 4 La at 3.31 Å", "In": "4 Si at 2.65 Å, 4 Pt at 3.05 Å and 4 La at 3.44 Å", "Si1 and Si2": "4 Pt at 2.45 Å, 4 Si at 3.05 Å and 4 La at 3.26 Å", "Si3": "3 Pt (1 at 2.42 and 2 at 2.65 Å), 2 In at 2.65 Å and 4 La at 3.25 Å"}, "shortest_distances_of_other_pairs_Å": {"Pt–Pt": 3.83}, "lowest_mixture_of_other_formulas": [{"formula": "LaPtSi2", "space_group": "Cmcm", "share_of_atoms": 0.6, "formation_energy_eV_per_atom": -1.101, "structure_is_from": "the Materials Project"}, {"formula": "LaPt2Si2", "space_group": "P4/nmm", "share_of_atoms": 0.25, "formation_energy_eV_per_atom": -1.189, "structure_is_from": "the Materials Project"}, {"formula": "PtIn2", "space_group": "Fm-3m", "share_of_atoms": 0.15, "formation_energy_eV_per_atom": -0.608, "structure_is_from": "the Materials Project"}], "energy_above_that_mixture_meV_per_atom": 20}, "notes_on_the_results": {"notes": ["No lower state came from starting with parallel spins."]}, "run_times": {"relaxation_and_ground_state": ["The learned potential PET-MAD, first guess at the structure, which DFT may not use (10 atoms): 14 s on 4 vCPUs (AMD EPYC).", "r²SCAN single point, 5 runs (10 atoms): from 13 s (192 k-points, light settings) to 26 s (486 k-points) on 4 vCPUs (AMD EPYC), summing to 1.7 min.", "r²SCAN relaxation (10 atoms, 196 k-points, 5 steps): 28 s on 4 vCPUs (AMD EPYC).", "r²SCAN single point with band energies (10 atoms, 256 k-points, bands at 126 k-points): 13 s on 16 vCPUs (AMD EPYC).", "r²SCAN single point with density of states (10 atoms, 147 k-points, 1,176-point k-mesh for the density of states): 29 s on 4 vCPUs (AMD EPYC).", "r²SCAN+SOC single point with density of states (10 atoms, 147 k-points, 1,176-point k-mesh for the density of states): 32 s on 16 vCPUs (AMD EPYC).", "Together these used 23 vCPU-minutes."]}}